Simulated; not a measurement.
{"formula": "C8H2O3Br2", "space_group": "P-1", "property": "refractive index and optical absorption", "method": {"name": "r²SCAN+rVV10 by independent particles, moved to HSE06's gap, without excitons, local fields, phonons or spin–orbit coupling", "program": "dft", "known_error": "In our tests on three crystals of molecules or rare-gas atoms the refractive index was 6 to 9% too high, partly because their relaxed cells are denser than the measured ones."}, "notes": ["Local fields, which are strong in a molecule or a molecular ion, would lower the index most along its bonds, and can halve the birefringence, though they hardly changed a carbonate's.", "The onsets rest on HSE06's gap, which is too narrow in such crystals, and leave out excitons, which lower a real edge and so take back much of that error, or reverse it. In our two tests, that gap lay 0.3 and 0.4 eV above the measured edge of absorption.", "Coordinates of k are in the reciprocal axes of the conventional cell.", "The remaining notes are on the crystal's structure and ground state.", "In a crystal of molecules, the gap in r²SCAN+rVV10 was typically 35 to 45% narrower than by G₀W₀ in our tests."], "values": {"refractive_index_at_long_wavelengths": 1.9, "electronic_permittivity": 3.62, "refractive_index_at_589_nm": 1.99, "refractive_index_at_589_nm_by_polarisation": {"at 24° from b": 1.56, "at 43° from a": 2.11, "at 54° from c": 2.23}, "birefringence_at_long_wavelengths": 0.56, "birefringence_at_589_nm": 0.665, "abbe_number": 13, "onset_of_direct_absorption_at_1_per_μm_eV": 3.48, "onset_above_band_gap_eV": 0.12, "onset_of_direct_absorption_at_10_per_μm_eV": 3.66, "direct_absorption_at_589_nm_per_μm": 0, "efficiency_of_an_ideal_solar_cell_0.5_μm_thick_by_direct_absorption_percent": 1.4}, "structure": {"cell": {"a": 7.236, "b": 7.438, "c": 8.335, "alpha": 104.99, "beta": 109.04, "gamma": 92.84}, "sites": [["C", "2i", -0.0006, 0.1615, 0.2888], ["C", "2i", 0.0303, 0.7042, 0.4221], ["C", "2i", 0.0788, 0.2123, 0.4736], ["C", "2i", 0.1897, 0.8015, 0.7855], ["C", "2i", 0.2196, 0.6643, 0.4998], ["C", "2i", 0.2961, 0.7154, 0.6829], ["C", "2i", 0.3134, 0.8384, 0.9725], ["C", "2i", 0.4887, 0.6963, 0.804], ["H", "2i", 0.0836, 0.0963, 0.2092], ["H", "2i", 0.301, 0.5959, 0.4188], ["O", "2i", 0.2859, 0.9117, 0.1071], ["O", "2i", 0.3717, 0.3678, 0.222], ["O", "2i", 0.4914, 0.7726, 0.9768], ["Br", "2i", 0.0744, 0.3533, 0.8265], ["Br", "2i", 0.3367, 0.166, 0.5799]], "relaxed_in": "r²SCAN+rVV10", "starting_structure": "a measured one from the Crystallography Open Database"}, "ground_state": {"method": "r²SCAN+rVV10", "program": "dft", "energy_above_hull_meV_per_atom": 235, "magnetic_order": "none"}, "notes_on_the_results": {"notes": ["Every transition is moved up by 0.76 eV, which makes the least direct gap 3.42 eV, as in HSE06. The band gap in HSE06 is 3.36 eV, and without phonons nothing is absorbed between the two.", "The transition across r²SCAN+rVV10's least direct gap, at a point near k = (−0.21, 0.12, 0.53), is forbidden or nearly so: its Kane energy 2|p|²/m is under 0.01 eV. The first transition at that point whose mean Kane energy is 1 eV or more lies 2.38 eV higher.", "Some polarisation reaches 1 per μm at 3.45 eV, and at 4.02 eV all of them do, a spread of 0.57 eV. The first polarisation lies at 38° from c and the last at 29° from b, 81° apart.", "Up to 10 eV, the mean ε₂, smoothed by 0.1 eV, has 6 peaks, of which the lowest in energy and the most prominent are 3.3 at 3.8 eV, 3.8 at 4.8 eV, 2.8 at 5.9 eV and 3.0 at 9.4 eV.", "The remaining notes are on the crystal's structure and ground state.", "Its volume ends 6% smaller than in the measured structure from which it began. The calculation leaves out thermal and zero-point expansion."]}, "run_times": {"this_property": ["HSE06 single point with band energies (30 atoms, 36 k-points, bands at 8 k-points): 21 s on 32 vCPUs (AMD EPYC).", "r²SCAN+rVV10 single point with independent-particle optics (30 atoms, 48 k-points, 154 bands, k·p interpolation between the k-points): 31 s on 16 vCPUs (AMD EPYC).", "r²SCAN+rVV10 single point with independent-particle optics (30 atoms, 48 k-points, 1 k-point for the optics, 47 empty bands): 26 s on 16 vCPUs (AMD EPYC).", "Together these used 26 vCPU-minutes."]}}